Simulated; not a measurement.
{"formula": "Y2ScN3", "space_group": "P-3m1", "property": "point defect", "of": {"defect": "C on N's site", "site": ["N", "2d", "1/3", "2/3", 0.8458]}, "method": {"name": "r²SCAN supercell at one k-point, searched from several starting structures in PBEsol, corrected for its size, and set against HSE06's band edges", "program": "VASP 6.6.1, with our DFT code for the band edges and the permittivity, and pydefect 0.10.1 for the correction", "known_error": "Twenty-four acceptors' levels were 0.26 eV from measured ones on average, and mostly too deep; formation energies were 0.5 eV off for Schottky and Frenkel pairs, nearly all in halides, and a like calculation of neutral oxygen vacancies was 0.8 eV off."}, "caution": "Some of these results are doubtful; see the notes after them.", "structure": {"cell": {"a": 3.373, "c": 8.256}, "sites": [["Y", "2d", "1/3", "2/3", 0.3266], ["Sc", "1a", 0, 0, 0], ["N", "1b", 0, 0, 0.5], ["N", "2d", "1/3", "2/3", 0.8458]], "relaxed_in": "r²SCAN", "starting_structure": "a calculated one from the Open Quantum Materials Database"}, "values": {"host_band_gap_eV": 0.99, "stable_charges": [3, 0, -1], "transition_levels": [{"charges": "+3/0", "above_valence_band_eV": 0.2, "below_conduction_band_eV": 0.79}, {"charges": "0/-1", "above_valence_band_eV": 0.62, "below_conduction_band_eV": 0.37}], "formation_energy_with_fermi_level_at_valence_band_top_eV": {"+3": 0.42, "+2": 1.18, "0": 1.02, "-1": 1.64}, "formation_energy_with_fermi_level_in_mid_gap_eV": 1.02, "growth_for_these_energies": {"favours_the_defect": "most", "chemical_potentials_from_elements_at_0_K_eV": {"C": -0.58, "N": -3.58}, "in_equilibrium_with": ["the phases into which the crystal would decompose, in its place", "solid YN from the Materials Project", "solid Y₃C₄ from the Materials Project", "solid Y₂C from the Materials Project"]}, "unpaired_electrons": {"+3": 0, "0": 1, "-1": 0}, "capture_of_a_carrier": {"charge_before": -1, "captures": "hole", "zero_phonon_line_eV": 0.62, "relaxation_energy_eV": 0.34, "mean_phonon_energy_meV": 49, "huang_rhys_factor": 6.9, "classical_barrier_to_nonradiative_capture_eV": 0.06, "emission_peak_if_radiative_eV": null, "emission_width_at_300_K_eV": null}}, "ground_state": {"method": "r²SCAN", "program": "our DFT code", "energy_above_hull_meV_per_atom": 51, "magnetic_order": "none"}, "notes_on_the_results": {"notes": ["Charges from +3 to −1 were calculated, in a supercell of 54 atoms whose images lie 10.1 Å apart. There, at one mean-value k-point, away from Γ, VASP relaxed 21 defect structures with PBEsol, and then, with r²SCAN, the best at each charge that the defect held. A relaxation stops, often at its first step in the second functional, once it is predicted to gain under 4 meV more in the first or 8 meV in the second, and that gain is counted. One that runs out of steps may have up to 50 meV left. The size correction (after Kumagai and Oba) uses a static permittivity of 67 to 70 by axis. Of two sites it is on the one that is lowest at a charge of −1, by 0.21 eV in PBEsol. Its other charges were started only there, and on another site its levels may differ.", "Aligned by the mean electrostatic potential, HSE06's valence-band top lies 0.45 eV below r²SCAN's, and its conduction-band bottom 0.07 eV above r²SCAN's, whose gap is 0.46 eV with the supercell's settings. Unless it is said below, a deep level stays put while those edges move, so its depth changes by that edge's shift.", "The level (+3/0) takes more than one electron at once (negative U), and there the charge +2 lies 0.56 eV higher and +1 lies 0.39 eV higher.", "At a charge of −1, it has 3 Sc at 2.32 Å and 3 Y at 2.43 Å, where N had 3 Sc at 2.33 Å and 3 Y at 2.41 Å. At a charge of 0, with one unpaired electron and 45% of the atoms' spin on one C, it has 3 Sc at 2.36 to 2.39 Å and 3 Y at 2.44 to 2.48 Å, where N had 3 Sc at 2.33 Å and 3 Y at 2.41 Å. At a charge of +3, it has 1 N at 1.30 Å, 2 Sc at 2.39 Å and 1 Y at 2.46 Å, where N had 3 Sc at 2.33 Å and 3 Y at 2.41 Å (of which 2 Y are now 2.71 Å away and 1 Sc is now 2.54 Å away), and lies 0.3 Å off the site, and one N atom has moved 1.6 Å towards the defect's site.", "These energies put the crystal 51 meV per atom above its competing phases of other formulas, so it is taken as level with them, which narrows the chemical potentials' range or fixes them.", "At a charge of −1 the defect can capture a hole from the valence-band top, which frees 0.62 eV. The atoms then move, by 1.1 amu^½ Å in mass-weighted distance, and give 0.34 eV to phonons, so the emission peaks at 0.28 eV. Of that relaxation, 0.19 eV is the correction for the cell's size, mostly for the ions' polarisation beyond it. The motion and its forces are only those within the cell. By the forces that set off that motion, the phonons' mean energy is 49 meV, and so the Huang–Rhys factor is 6.9. That makes the band 0.30 eV wide at half its height in the cold, and 0.35 eV at 300 K. The two states' parabolas cross 0.06 eV up, which is the classical barrier to capture without light. Any error in HSE06's gap passes into these energies. Stiff modes rule the phonons' mean energy, so the Huang–Rhys factor is a lower bound. By these energies so much of what the capture frees goes to phonons that it would hardly give light, so its peak and width are only for information. In our tests in GaN, this method's emission peaks were 0.15 to 0.9 eV too low.", "That near the valence-band top, and at so high a charge, (+3/0) may not lie in the gap at all, given the error of the correction for the cell's size.", "These numbers aren't settled, and are only for information. With the Fermi level at the valence-band top, the formation energy came out at 1.21 eV at a charge of +1.", "N₂ is taken as no richer than at 1000 K and 1 bar, and all else is at 0 K. No growth is in equilibrium with so unstable a crystal. Its own atoms' chemical potentials are on average 0.05 eV higher than those that are used, and one element's may be many times that, which would shift the formation energies, but not the levels.", "The level (+3/0) lies inside r²SCAN's own valence band, and would leave the gap if it moved with that edge to HSE06's. Only the nearest neighbours are listed, so longer bonds may be left out.", "The remaining notes are on the crystal's structure and ground state.", "In r²SCAN, a gap as narrow as this crystal's is often half the real one, or less."]}, "run_times": {"this_property": ["Our DFT code, r²SCAN single point (6 atoms, 144 k-points): 4 s on 4 vCPUs (Intel Xeon 6975P-C).", "Our DFT code, HSE06 single point with band energies (6 atoms, 243 k-points, bands at 1 k-point): 21 s on 16 vCPUs (AMD EPYC).", "Our DFT code, r²SCAN single point with band energies (6 atoms, 243 k-points, bands at 4 k-points): 7 s on 4 vCPUs (Intel Xeon Platinum 8488C).", "Our DFT code, r²SCAN DFPT Γ-point phonons, permittivity and Born charges with their ground state (6 atoms, 243 k-points, 1,125-point k-mesh for the density and further k-points of its own for the field's response): 87 s on 4 vCPUs (AMD EPYC 9R45).", "pydefect, finite-size charge corrections, 27 runs: 1 to 3 s each on 4 vCPUs (AMD EPYC), summing to 55 s.", "Its runs, timed or not, include those on the perfect crystal, and any on an element, but not those behind its hull of competing phases."]}}